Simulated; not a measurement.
{"step": "Al(CH3)2F* → Al(CH3)2* + F*", "face": "Mo(111)", "about": "Part of a network of reactions for the thermal atomic layer deposition of Mo on itself. The slab was cut from the crystal at rev-vdW-DF2's lattice (a = 3.149 Å), and is 9.7 Å thick, with its lowest 50% of atoms held. In rev-vdW-DF2 its surface energy is 8% above that of the lowest face that was tried, (110). In rev-vdW-DF2's tests of this slab with Cl, CO and an adatom, a finer k-mesh than the energies' moved an energy of adsorption by up to 0.03 eV (1.5%), a wider cell (where the site was the same) by 0.010 eV (0.6%), and more held layers by 0.06 eV (3.7%), where the percentages are of those energies' mean size.", "method": "Plane-wave PAW DFT in our DFT code. rev-vdW-DF2 made the structures and vibrations, from starts that learned potentials proposed, and r²SCAN+rVV10, optB88-vdW and RPBE are single points on those structures. optB88-vdW is close kin to rev-vdW-DF2, so their agreement shows little, and RPBE has no dispersion, so it binds large fragments too weakly. A star marks what is adsorbed. Each fragment is alone in its cell on a clean face, where a film that grows is crowded and rough. Energies are electronic, with no zero-point energy unless they say so. The slab is Mo84, with its lowest 42 atoms held, in a cell of 1.20 nm² by 27.5 Å, with a dipole correction. Its k-mesh is 2×2 shifted for structures and 3×3 shifted for energies, which are extrapolated from a Gaussian smearing of 0.2 eV. Each energy had a search for lower electronic states. rev-vdW-DF2's also tested for a magnet, and the other methods have spin only where it found one. Wavenumbers are with the slab held still, so by the reduced mass the stretch of a bond to one of its atoms is too low, by up to about half where that atom is much the lighter. Reactants and products are each at their lowest found, and apart, from runs that aren't among those timed here. Free molecules and solids were relaxed in rev-vdW-DF2 too, in cells and meshes of their own, and each method has one cutoff for them and the slab. Atoms count as bonded within 1.22 times the sum of their covalent radii plus 0.1 Å, and hollows of different stacking aren't told apart.", "search": "The learned potential PET-MAD began 18 scans and 40 guesses with the bonds half made, and refined the lowest, which it also tried at 24 other places. Another learned potential climbed from 32 copies of the lowest tops. DFT tried 4 of the lowest paths, and a lower one may exist. Moves between sites and conformers are taken to be faster than the step. One calculator jumped between all these structures, which is the likely cause of any warning on its trajectory's energy.", "known_errors": ["Against 15 barriers of small molecules on Ru, Rh, Ir and NiAl, derived from measurements (three are those of functionals that match molecular beams, one of them RPBE), the mean absolute error was 0.41 eV (46% of the mean size) in rev-vdW-DF2, 0.50 (55%) in r²SCAN+rVV10, 0.35 (39%) in optB88-vdW and 0.16 (18%) in RPBE. On average rev-vdW-DF2 put the 7 from the gas 0.56 eV (77%) too low, the 5 splittings on the surface 0.29 eV (31%) too low and the 3 recombinations 0.28 eV (22%) too high. In rev-vdW-DF2, 29 differences between them of over 0.2 eV (0.87 on average) were 58% off, and 86% had the right sign. So rev-vdW-DF2 missed our pass mark (0.2 eV and 25%, with differences under 50% off and 85% right in sign). RPBE met it. Trends between faces are barely tested. No measured case had a halogen, a precursor or a large ligand, or was on Mo or a silicide.", "In all 26 whole reactions that were checked against tabulated enthalpies (of metal halides, carbonyls and RuO₄), all four methods put the way from the gaseous precursor to the film too far uphill, by a mean 1.6 to 1.9 eV a molecule (47% to 57% of the mean size). Their spread doesn't show this error, and how it's shared among the steps is unknown.", "A random 162 steps were searched again on PET-MAD alone, about three times as hard and from another seed. In rev-vdW-DF2 its top was over 0.1 eV lower (about 14% of a typical barrier) in 24, and that much higher in 11. Only 10 of the lower ones were converged saddles that lead to the products, and those were at most 0.5 eV lower.", "As a test of the program alone, VASP made r²SCAN+rVV10 single points on the same structures for 1099 steps of smaller fragments without spin. Its barriers differed from our DFT code's by a mean 0.004 eV (0.6% of their mean size), and by at most 0.03."], "outcome": "The top is a saddle that was converged on DFT's forces, with a negative curvature along its mode. DFT relaxations from its two sides gave the structures before and after it. Those could stop at 0.05 eV/Å, so either may be a shelf and no true minimum.", "top_above_the_reactants_eV": {"rev-vdW-DF2": 0.75, "r²SCAN+rVV10": 0.86, "optB88-vdW": 0.76, "RPBE": 0.65, "range": "0.21 eV, 28% of their mean size (0.11 eV without RPBE)"}, "top_above_the_free_molecule_eV": {"rev-vdW-DF2": -2.27, "r²SCAN+rVV10": -2.72, "optB88-vdW": -2.14, "RPBE": -1.33, "range": "1.39 eV, 66% of their mean size (0.58 eV without RPBE)", "signs": "agree"}, "reaction_energy_eV": {"rev-vdW-DF2": 0.56, "r²SCAN+rVV10": 0.69, "optB88-vdW": 0.58, "RPBE": 0.39, "range": "0.30 eV, 54% of their mean size (0.13 eV without RPBE)", "signs": "agree"}, "rates": {"about": "By transition-state theory, at kT/h over the highest in free energy of the top and the two sides, with no tunnelling, diffusion or count of equivalent paths. Where two fragments meet, a constant is per site, and is to be multiplied by both coverages. The adsorbate's atoms vibrate harmonically on a rigid slab, with imaginary modes and those under 50 cm⁻¹ raised to that, which understates the entropy of what is loosely bound.", "°C": [200, 300, 400], "forward": {"rev-vdW-DF2_zero_point_change_to_the_top_eV": -0.02, "rev-vdW-DF2_prefactor_over_the_top_at_300_°C_per_s": "7.1e+12", "log10_rate_constant_per_s": {"rev-vdW-DF2": [5.0, 6.4, 7.4], "r²SCAN+rVV10": [3.9, 5.5, 6.6], "optB88-vdW": [4.9, 6.3, 7.3], "RPBE": [6.2, 7.4, 8.2], "range": [2.3, 1.9, 1.6], "range_without_RPBE": [1.1, 0.9, 0.8]}}, "backward": {"rev-vdW-DF2_zero_point_change_to_the_top_eV": 0.0, "rev-vdW-DF2_prefactor_over_the_top_at_300_°C_per_s": "2.3e+12", "log10_rate_constant_per_s": {"rev-vdW-DF2": [10.3, 10.7, 11.0], "r²SCAN+rVV10": [10.5, 10.9, 11.1], "optB88-vdW": [10.4, 10.7, 11.0], "RPBE": [9.7, 10.1, 10.5], "range": [0.8, 0.8, 0.6], "range_without_RPBE": [0.2, 0.2, 0.1]}}, "from_the_gas": {"about": "Of an ideal gas that is trapped at every collision, and then either leaves or takes this step, on 15 sites a nm².", "collisions_per_site_and_s_at_10_Pa": [9300.0, 8400.0, 7800.0], "log10_chance_per_collision": {"rev-vdW-DF2": [0.0, 0.0, 0.0], "r²SCAN+rVV10": [0.0, 0.0, 0.0], "optB88-vdW": [0.0, 0.0, 0.0], "RPBE": [0.0, 0.0, 0.0], "range": [0.0, 0.0, 0.0], "range_without_RPBE": [0.0, 0.0, 0.0]}}}, "in_rev-vdW-DF2": {"apart": {"Al(CH3)2F*": "Al to 7 Mo; C to 1 Mo (×2); F to 1 Mo", "Al(CH3)2*": "Al to 7 Mo; C to 1 Mo (×2)", "F*": "F to 1 Mo"}, "along_the_path": {"before": {"eV_against_the_top_on_the_structures_mesh": -0.73, "parting_Al1–F10_Å": 1.81, "bonded": "Al to 7 Mo; C to 1 Mo (×2); F to 1 Mo"}, "top": {"eV_against_the_top_on_the_structures_mesh": 0.0, "parting_Al1–F10_Å": 3.86, "bonded": "Al to 7 Mo; C to 1 Mo (×2); F to 1 Mo"}, "after": {"eV_against_the_top_on_the_structures_mesh": -0.22, "parting_Al1–F10_Å": 4.33, "bonded": "Al to 7 Mo; C to 1 Mo (×2); F to 2 Mo"}}, "at_the_top": {"bonds_to_the_slab_Å": {"Al1–Mo(s)": [2.62, 2.69, 2.69, 2.86, 3.01, 3.1, 3.11], "C2–Mo(s)": [2.35], "C6–Mo(s)": [2.36], "F10–Mo(s)": [1.94]}, "own_bonds_Å": {"Al1–C2": 2.14, "Al1–C6": 2.14}, "bader_charge_e": -0.53, "bader_charges_e": {"Al1": 1.47, "C2": -0.71, "C6": -0.71, "F10": -0.69}, "work_function_eV": {"clean": 4.27, "with_it": 4.08}, "d_band_centre_of_the_bonded_atoms_when_clean_eV": -0.17, "largest_move_of_a_slab_atom_Å": 0.15, "wavenumbers_cm-1": "94i 95 102 112 134 182 190 202 244 283 307 440 446 488 494 542 598 637 1171 1183 1344 1358 1380 1390 2805 2812 2914 2917 2971 2974", "structure_Å": "Al1 0.00 0.00 1.03; C2 -0.82 1.51 2.30; H3 -0.09 2.19 2.77; H4 -1.80 2.03 2.21; H5 -1.05 0.72 3.03; C6 1.60 -0.62 2.30; H7 2.28 -1.49 2.19; H8 2.13 0.20 2.81; H9 0.84 -1.01 3.00; F10 -2.48 -2.87 1.77; Mo(s) -0.07 -0.09 -1.59; Mo(s) -2.56 0.37 -0.68; Mo(s) 0.74 -2.49 -0.69; Mo(s) 1.61 1.85 -0.72; Mo(s) -0.90 2.36 0.10; Mo(s) 2.47 -0.54 0.11; Mo(s) -1.78 -2.06 0.14"}}, "notes": ["No barrier was sought between the gas and its adsorbed state."], "run_times": ["a search for a fragment's poses with the learned potential PET-MAD (94 atoms): 410 s on 16 vCPUs (AMD EPYC).", "a search for a step's saddles with the learned potential PET-MAD (94 atoms): 2,396 s on 16 vCPUs (Intel Xeon).", "rev-vdW-DF2 search for a saddle and its ends in our DFT code, with the learned potential PET-MAD choosing the steps, 2 runs (94 atoms): 605 to 1,187 s each on 16 vCPUs (AMD EPYC).", "rev-vdW-DF2 relaxation of a slab in our DFT code (84 atoms): 71 s on 16 vCPUs (Intel Xeon).", "rev-vdW-DF2 single point on a slab in our DFT code, with a search for lower electronic states, 3 runs (84 to 94 atoms): 73 to 722 s each on 16 vCPUs (AMD EPYC, Intel Xeon).", "r²SCAN+rVV10 single point on a slab in our DFT code, with a search for lower electronic states, 2 runs (84 to 94 atoms): 220 to 241 s each on 16 vCPUs (AMD EPYC).", "optB88-vdW single point on a slab in our DFT code, with a search for lower electronic states, 2 runs (84 to 94 atoms): 70 to 191 s each on 16 vCPUs (AMD EPYC, Intel Xeon).", "RPBE single point on a slab in our DFT code, with a search for lower electronic states, 2 runs (84 to 94 atoms): 80 to 110 s each on 16 vCPUs (AMD EPYC).", "searches for saddles and their ends with a learned potential, and not DFT (94 atoms): 38 s on one shared H100.", "rev-vdW-DF2 force constants of an adsorbate by finite differences in our DFT code, 2 runs (94 atoms): 647 to 876 s each on 16 vCPUs (AMD EPYC)."]}